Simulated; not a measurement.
{"formula": "La5ZnGe2", "space_group": "I4/mcm", "property": "relaxed structure and formation energy", "method": {"name": "r²SCAN", "program": "dft", "known_error": "On alloys and other crystals with few anions or none in our tests, it missed measured formation enthalpies by 0.05 eV per atom and volumes by 1.5% on average. Its competing phases and elements may have used any of our builds. Put on one zero, their energies agreed within 0.13 meV per atom in nine of ten, but about one magnetic run in fifty ended in another state."}, "notes": ["A learned potential took the relaxation's first steps, and DFT finished it. No distortion of lower symmetry was looked for, except any that an order of spins or orbitals brings, so the crystal may be unstable against one.", "The hull is built from a list of measured and predicted phases of these elements, in the same method. Most of those were relaxed by a learned potential and then loosely by DFT, which in a few left the potential's cell as it was.", "The states at the Fermi level are averaged over about 0.1 eV.", "A label such as La1 counts that element's sites, in the structure's order.", "The formation energy is relative to double hcp La, hcp Zn and diamond Ge.", "Our list of phases has no other structure of this formula, so none was compared."], "caution": "Some of these results are doubtful; see the notes after them.", "values": {"formation_energy_eV_per_atom": -0.591, "energy_above_hull_meV_per_atom": 70, "cohesive_energy_eV_per_atom": 4.2, "band_gap_eV": 0.0, "states_at_fermi_level_per_eV_per_atom": 0.77, "unenhanced_sommerfeld_coefficient_mJ_per_K2_per_mol_of_atoms": 1.82, "density_g_per_cm3": 6.4, "volume_Å3_per_atom": 29.36, "magnetic_order": "ferromagnetic", "kind_of_order_is_decided_in_this_method": false, "net_moment_μB_per_formula_unit": 0.71, "dimensions_of_bonding": 3, "is_polar": false, "nearest_neighbours_Å": {"Ge–Ge": 2.77, "La–Ge": 3.12, "La–Zn": 3.33}, "neighbours": {"La1": "4 Ge at 3.23 Å, 2 Zn at 3.57 Å and 8 La at 3.65 Å", "La2": "3 Ge (1 at 3.12 and 2 at 3.23 Å), 2 Zn at 3.33 Å and 3 La (1 at 3.39 and 2 at 3.65 Å)", "Zn": "10 La (8 at 3.33 and 2 at 3.57 Å)", "Ge": "1 Ge at 2.77 Å and 8 La (2 at 3.12 and 6 at 3.23 Å)"}, "lowest_mixture_of_other_formulas": [{"formula": "La4Ge3", "space_group": "I-43d", "share_of_atoms": 0.486, "formation_energy_eV_per_atom": -0.974, "structure_is_by_analogy": true}, {"formula": "La2Zn", "space_group": "I4/mmm", "share_of_atoms": 0.375, "formation_energy_eV_per_atom": -0.242, "structure_is_by_analogy": true}, {"formula": "La7Ge3", "space_group": "P6_3mc", "share_of_atoms": 0.139, "formation_energy_eV_per_atom": -0.696, "structure_is_from": "Alexandria"}], "energy_above_that_mixture_meV_per_atom": 70}, "structure": {"cell": {"a": 8.116, "c": 14.261}, "sites": [["La", "4c", 0, 0, 0], ["La", "16l", 0.1774, 0.6774, 0.1466], ["Zn", "4a", 0, 0, 0.25], ["Ge", "8h", 0.3794, 0.8794, 0]], "relaxed_in": "r²SCAN", "before_relaxation": {"source": "a calculated one from the Alexandria database", "space_group": "I4/mcm", "cell": {"a": 8.064, "c": 14.45}, "sites": [["La", "4c", 0, 0, 0], ["La", "16l", 0.1765, 0.6765, 0.1458], ["Zn", "4a", 0, 0, 0.25], ["Ge", "8h", 0.3792, 0.8792, 0]]}}, "notes_on_the_results": {"notes": ["The magnetic order is undecided, since a rougher run with opposed spins, which are slight within the atomic spheres, ended near or below parallel spins and wasn't followed up. DFT often gives a metal weak moments that the real one lacks, so this one's may not be real."]}, "run_times": {"relaxation_and_ground_state": ["The learned potential PET-MAD, first guess at the structure, which DFT may not use (16 atoms): 11 s on 4 vCPUs (AMD EPYC).", "r²SCAN single point, 3 runs (16 atoms): from 22 s (5×5×5 k-mesh, light settings) to 31 s (3×3×3 k-mesh, spin-polarised) on 4 vCPUs (AMD EPYC), summing to 83 s.", "r²SCAN single point, 8 runs (spin-polarised): from 17 s to 60 s (both of those: 16 atoms, 5×5×5 k-mesh, light settings) on 16 vCPUs (AMD EPYC), summing to 4.5 min.", "r²SCAN relaxation, 2 runs (16 atoms): 28 s (200 k-points, 5 steps) and 67 s (5×5×5 k-mesh, spin-polarised, 6 steps) on 16 vCPUs.", "r²SCAN single point with band energies (16 atoms, 200 k-points, bands at 61 k-points, spin-polarised): 53 s on 16 vCPUs (AMD EPYC).", "Together these used 2.0 vCPU-hours."]}}